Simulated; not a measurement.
{"formula": "Ca3Zn", "space_group": "Pnma", "property": "electric field gradients and quadrupole couplings", "method": {"name": "r²SCAN", "program": "dft", "known_error": "In our tests on 74 crystals, 83 quadrupole couplings of various elements lay typically 10% from the measured ones, and within 25% four times in five, though small ones can be far off."}, "notes": ["The gradients are for atoms at rest. Vzz is the tensor's principal value of largest size. A coupling is the size of eQVzz/h, for the isotope's tabulated quadrupole moment Q (Stone, IAEA, INDC(NDS)-0833, 2021). A site's number counts its element's sites in the structure's order."], "caution": "Some of these results are doubtful; see the notes after them.", "structure": {"cell": {"a": 7.916, "b": 10.221, "c": 6.805}, "sites": [["Ca", "4c", 0.0335, 0.25, 0.1371], ["Ca", "8d", 0.1772, 0.0625, 0.66], ["Zn", "4c", 0.381, 0.25, 0.9435]], "relaxed_in": "r²SCAN", "starting_structure": "a guess, made by putting other elements into another crystal's structure, and relaxing or resizing it with learned potentials"}, "values": {"sites": {"Ca1": {"Vzz_1e21_V_per_m2": -1.58, "asymmetry": 0.61, "isotope": "43Ca", "quadrupole_coupling_size_MHz": 1.56, "highest_NQR_line_MHz": 0.32}, "Ca2": {"Vzz_1e21_V_per_m2": 1.49, "asymmetry": 0.62, "isotope": "43Ca", "quadrupole_coupling_size_MHz": 1.47, "highest_NQR_line_MHz": 0.303}, "Zn": {"Vzz_1e21_V_per_m2": -2.65, "asymmetry": 0.55, "Vzz_axis": "along b", "isotope": "67Zn", "quadrupole_coupling_size_MHz": 7.8, "highest_NQR_line_MHz": 2.22}}}, "ground_state": {"method": "r²SCAN", "program": "dft", "energy_above_hull_meV_per_atom": 5, "magnetic_order": "none"}, "notes_on_the_results": {"notes": ["At Ca1 and Ca2, a coarser mesh of k-points may change the gradient by up to a quarter, or by 0.04 × 10²¹ V/m² where it is small."]}, "run_times": {"this_property": ["r²SCAN single point with electric field gradients, 2 runs (16 atoms): 11 s (160 k-points) and 18 s (336 k-points) on 16 vCPUs (AMD EPYC)."]}}